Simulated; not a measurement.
{"formula": "C6H14N8O2", "space_group": "C2/c", "property": "electric field gradients and quadrupole couplings", "method": {"name": "r²SCAN+rVV10", "program": "dft", "known_error": "In our tests on 74 crystals, 83 quadrupole couplings of various elements lay typically 10% from the measured ones, and within 25% four times in five, though small ones can be far off."}, "notes": ["The gradients are for atoms at rest. Vzz is the tensor's principal value of largest size. A coupling is the size of eQVzz/h, for the isotope's tabulated quadrupole moment Q (Stone, IAEA, INDC(NDS)-0833, 2021). A site's number counts its element's sites in the structure's order.", "Our tests had no ²H, and no ¹⁴N in a molecule. Where water or a CH₃, NH₃ or NH₄ group turns, a measured coupling is an average, and can be far smaller.", "The remaining notes are on the crystal's structure and ground state.", "In a crystal of molecules, the gap in r²SCAN+rVV10 was typically 35 to 45% narrower than by G₀W₀ in our tests."], "caution": "Some of these results are doubtful; see the notes after them.", "structure": {"cell": {"a": 6.575, "b": 11.485, "c": 13.957, "beta": 101.18}, "sites": [["C", "8f", 0.2128, 0.1604, 0.3806], ["C", "8f", 0.2226, 0.0352, 0.3575], ["C", "8f", 0.2526, 0.3152, 0.5101], ["H", "8f", 0.0616, 0.1948, 0.3446], ["H", "8f", 0.1063, 0.355, 0.4742], ["H", "8f", 0.1247, 0.1438, 0.5211], ["H", "8f", 0.1726, 0.2936, 0.6523], ["H", "8f", 0.2109, 0.3089, 0.8859], ["H", "8f", 0.235, 0.4641, 0.7934], ["H", "8f", 0.2546, 0.0807, 0.0453], ["O", "8f", 0.1999, 0.3941, 0.8864], ["N", "8f", 0.2082, 0.0543, 0.9157], ["N", "8f", 0.2249, 0.1509, 0.8627], ["N", "8f", 0.2469, 0.0081, 0.7712], ["N", "8f", 0.2482, 0.1242, 0.7757]], "relaxed_in": "r²SCAN+rVV10", "starting_structure": "a measured one from the Crystallography Open Database"}, "values": {"sites": {"C1": {"Vzz_1e21_V_per_m2": 1.4, "asymmetry": 0.43}, "C2": {"Vzz_1e21_V_per_m2": -2.58, "asymmetry": 0.65}, "C3": {"Vzz_1e21_V_per_m2": 0.8, "asymmetry": 0.94}, "H1": {"Vzz_1e21_V_per_m2": 2.69, "asymmetry": 0.06, "isotope": "2H", "quadrupole_coupling_size_MHz": 0.186, "highest_NQR_line_MHz": 0.142}, "H2": {"Vzz_1e21_V_per_m2": 2.72, "asymmetry": 0.03, "isotope": "2H", "quadrupole_coupling_size_MHz": 0.188, "highest_NQR_line_MHz": 0.142}, "H3": {"Vzz_1e21_V_per_m2": 2.68, "asymmetry": 0.03, "isotope": "2H", "quadrupole_coupling_size_MHz": 0.185, "highest_NQR_line_MHz": 0.14}, "H4": {"Vzz_1e21_V_per_m2": 2.71, "asymmetry": 0.07, "isotope": "2H", "quadrupole_coupling_size_MHz": 0.187, "highest_NQR_line_MHz": 0.144}, "H5": {"Vzz_1e21_V_per_m2": 3.34, "asymmetry": 0.14, "isotope": "2H", "quadrupole_coupling_size_MHz": 0.231, "highest_NQR_line_MHz": 0.181}, "H6": {"Vzz_1e21_V_per_m2": 1.82, "asymmetry": 0.25, "isotope": "2H", "quadrupole_coupling_size_MHz": 0.126, "highest_NQR_line_MHz": 0.102}, "H7": {"Vzz_1e21_V_per_m2": 3.19, "asymmetry": 0.15, "isotope": "2H", "quadrupole_coupling_size_MHz": 0.22, "highest_NQR_line_MHz": 0.173}, "O": {"Vzz_1e21_V_per_m2": -13.3, "asymmetry": 0.74, "isotope": "17O", "quadrupole_coupling_size_MHz": 8.26, "highest_NQR_line_MHz": 2.28}, "N1": {"Vzz_1e21_V_per_m2": -7.99, "asymmetry": 0.6, "Vzz_axis": "at 41° to its shortest bond (to C)", "isotope": "14N", "quadrupole_coupling_size_MHz": 3.95, "highest_NQR_line_MHz": 3.55}, "N2": {"Vzz_1e21_V_per_m2": -8.53, "asymmetry": 0.56, "Vzz_axis": "at 54° to its shortest bond (to N)", "isotope": "14N", "quadrupole_coupling_size_MHz": 4.22, "highest_NQR_line_MHz": 3.75}, "N3": {"Vzz_1e21_V_per_m2": 5.22, "asymmetry": 0.44, "Vzz_axis": "at 77° to the line to its nearest atom, an H", "isotope": "14N", "quadrupole_coupling_size_MHz": 2.58, "highest_NQR_line_MHz": 2.22}, "N4": {"Vzz_1e21_V_per_m2": -9.21, "asymmetry": 0.54, "Vzz_axis": "at 47° to its shortest bond (to N)", "isotope": "14N", "quadrupole_coupling_size_MHz": 4.55, "highest_NQR_line_MHz": 4.03}}}, "ground_state": {"method": "r²SCAN+rVV10", "program": "dft", "energy_above_hull_meV_per_atom": 208, "magnetic_order": "none"}, "notes_on_the_results": {"notes": ["By Löwdin's projections, N1's p orbital along the axis of Vzz holds 1.51 electrons, and the two across it 1.14 each on average; N2's p orbital along the axis of Vzz holds 1.46 electrons, and the two across it 1.08 each on average; N4's p orbital along the axis of Vzz holds 1.48 electrons, and the two across it 1.05 each on average. These counts move charge from anions to cations, so they compare only between sites with like neighbours, and to about 0.03 electron. In our tests such counts followed large changes of a gradient, but not always those of about 10%.", "Where the asymmetry is near 1, Vzz's sign and axis say little.", "The remaining notes are on the crystal's structure and ground state.", "Its volume ends 8% smaller than in the measured structure from which it began. The calculation leaves out thermal and zero-point expansion."]}, "run_times": {"this_property": ["r²SCAN+rVV10 single point with electric field gradients (60 atoms, 80 k-points): 16 s on 16 vCPUs (AMD EPYC).", "r²SCAN+rVV10 single point (60 atoms, 80 k-points): 25 s on 16 vCPUs (AMD EPYC).", "Together these used 11 vCPU-minutes."]}}